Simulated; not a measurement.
{"formula": "Sc2PdAl8", "space_group": "P4/mmm", "property": "Bader charges", "method": {"name": "r²SCAN, with Bader's analysis of the density", "program": "our DFT code", "known_error": "In our tests on over 100 crystals, our DFT code's and VASP's mean charges of an element differed by 0.01 e in the median, and by about 0.3 e at most, in perchlorates, where our DFT code's match a calculation with all the electrons."}, "notes": ["Sites are numbered by element in the order of the structure's list, and are given only where an element's atoms differ by 0.05 e or more.", "A Bader charge is not an oxidation state: in a salt it's usually smaller, and in an alloy it also counts how the atoms share the space.", "Our own script averages the atoms' charges, and gives any maximum of the density on a bond between two like atoms of a non-metal or metalloid to those atoms.", "Electrons between the atoms, as in an electride, count as an atom's unless the density has a maximum there."], "structure": {"cell": {"a": 4.173, "c": 10.821}, "sites": [["Sc", "2g", 0, 0, 0.3147], ["Pd", "1a", 0, 0, 0], ["Al", "2e", 0, 0.5, 0.5], ["Al", "2h", 0.5, 0.5, 0.3093], ["Al", "4i", 0, 0.5, 0.1311]], "relaxed_in": "r²SCAN", "starting_structure": "a calculated one from the Alexandria database"}, "values": {"mean_charges_e": {"Sc": 1.28, "Pd": -3.83, "Al": 0.16}, "charges_of_unlike_sites_e": {"Al1": -0.46, "Al2": -0.39, "Al3": 0.74}, "mean_basin_volumes_Å3": {"Sc": 11.6, "Pd": 33.9, "Al": 16.4}}, "ground_state": {"method": "r²SCAN", "program": "our DFT code", "energy_above_hull_meV_per_atom": 11, "magnetic_order": "none"}, "run_times": {"this_property": ["Our DFT code, r²SCAN single point with Bader charges (11 atoms, 432 k-points): 22 s on 4 vCPUs (AMD EPYC)."]}}